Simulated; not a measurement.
{"subject": "A step of wet etching: the Si–Si bond of Si(GeH₃)₂(OH)–SiH₃, attacked in water by OH⁻, with 3 further water molecules", "context": "The cluster is a free molecule that stands for one site of SiGe, with no lattice to hold it. The etchant is met in TMAH, KOH and ammonia baths. Clusters and etchants are crossed systematically, so this needn't be a workable etch, and one step's rate isn't a film's etch rate.", "cluster_smiles": "O[Si:1]([GeH3])([GeH3])[SiH3:2]", "etchant_smiles": "[OH-:3]", "numbered_atoms": "1 is the centre, 2 leaves it, and 3 or an atom like it attacks. Protons on N, O, S and halogens are free to move, so the names are of the starting forms.", "total_charge": -1, "method": {"search": "A learned potential (OrbMol-v2), with a correction for the solvent that we fitted to DFT, searched at random for the complexes, intermediates and saddles, with protons passing directly or by way of the other molecules. It kept only paths on which the named etchant breaks the named bond, though a water may bind the centre too, and which leave the cluster's other bonds whole. So an attack by another of the molecules, on another bond or on a capping group may be faster. Most of that search ran on a quicker network that we taught to copy the potential, which then refined the lowest. All structures are closed shells, so no path by way of radicals, or of the solid's own electrons and holes, was searched.", "structures_and_vibrations": "B3LYP-D4 in PySCF, in a C-PCM continuum of water with SMD's radii (but at least 2 Å for metals), then converged the lowest candidates, followed each saddle downhill to both its ends by relaxations in short steps, and gave the vibrations, by differences of its forces. Its basis is def2-SVP on H to F, and def2-TZVP on heavier atoms without the main groups' f functions, with diffuse functions on N, chalcogens and halogens. Every structure, vibration and energy here is from DFT or beyond. ", "energies": "Final energies are single points by PySCF, in the def2-TZVPD basis with density fitting, in SMD's continuum of water at 25 °C, with SMD18's radii for Br and I and at least 2 Å for each metal. Elements past Kr have def2's scalar-relativistic core potentials, and there is no other relativity, no spin–orbit coupling and no counterpoise correction. The second continuum is C-PCM, with 1.2 times the van der Waals radii (1.32 Å for H, and at least 2.4 Å for metals) and no surface tensions. The values in a vacuum are on the same structures. There most ions with two or more negative charges don't bind their last electrons, which only the basis holds in. CCSD(T) is a composite estimate of its basis limit in a vacuum, with ωB97M-V's solvation energy added: Hartree–Fock in quadruple zeta, MP2's correlation extrapolated from triple and quadruple zeta (both by PySCF), and Psi4's DLPNO-CCSD(T) less its local MP2 in triple zeta, with its normal cut-offs, but for a tight one on pairs and looser ones on triples. The bases are jun-cc-pV(n+d)Z for H, B to F and Al to Cl, cc-pwCVnZ for the d block, and aug-cc-pwCVnZ less its highest diffuse shell for the heavier p block, with core potentials from Cu on. The d block's outer cores and the heavier p block's d shells are correlated, and other cores are frozen. On 14 small reactions of ours, the local approximation was 0.014 eV (0.6% of their mean size) from canonical CCSD(T) on average, and at most 0.04 eV (3%), and bound every complex a little too weakly.", "charges_and_bond_orders": "Charges, Wiberg's bond orders (both in intrinsic atomic orbitals) and frontier levels are ωB97M-V's in SMD. Atoms are numbered by their lines in that point's own structure, and angles are in degrees.", "free_energies": "A free energy adds to each method's energy the zero-point and thermal terms of a rigid rotor and harmonic oscillator, with Grimme's free-rotor entropy for soft modes, at 1 mol/L. Each state is the lowest arrangement that was found for it, with no symmetry number or entropy of conformers, so values are for one bond. Changes of conformer and of hydrogen bonds, the moves of protons away from an intermediate's centre or within the reactants' and products' complexes, and a metal's uptake of water are all taken to be fast.", "barriers_and_rates": "The barrier is the largest rise in free energy along the path, from the separate reactants, their complex, or any intermediate that is reached before that rise's top. B3LYP-D4, with estimated thermal terms, judges which minima off the path are so reached. But where such a minimum seemed deep enough to raise the barrier, and its way in lay within about 30 kJ/mol of that top, ωB97M-V at 25 °C settles it for all methods. Every method's barrier is along the path that is lowest by ωB97M-V, which needn't be its own lowest. Rates are Eyring's, with no tunnelling or recrossing. The continuum is that of pure water at 25 °C at every temperature, which is a rough stand-in for a hot or concentrated bath, and its own entropy is counted in the energy. Bringing molecules together costs a gas's entropy here, so a barrier from the separate reactants probably grows too fast with temperature, by roughly 15 kJ/mol in 100 K, and these rates give no reliable activation energy."}, "known_errors": "These calculations missed their check against measurements, in every method. On 31 measured rates of molecules in water, ωB97M-V's barriers are 13 kJ/mol (17%) off on average, which is over a hundredfold in rate. It orders 49 of 53 clearly different pairs of molecules' rates rightly, but its differences are about as far off as the measured ones are large. Against 19 etch rates of Si, Ge and their compounds, each taken as one site's barrier, it's 27 kJ/mol (30%) off, and orders only 16 of 21 clear pairs rightly, so it doesn't predict selectivities. Its 22 activation energies are 30 kJ/mol (51%) too low on average. No molecule tested an oxidation, fluoride's attack on Si, or any bond of Si or Ge but Si–O, and nothing tested HfO₂, ZrO₂, a low-k film or any III–V compound but AlN. For Si–Si and Si–H bonds, ωB97M-V's barriers are 4 kJ/mol (5%) off on average against five etch rates of silicon, in baths with no oxidant. Water's own path also runs in such a bath, so a barrier above water's doesn't mean that this etchant slows the step. In our own tests, three new searches in place of the one, with an earlier and less thorough way of following them up, moved 102 barriers by 4 kJ/mol (6%) on average, 13 of them by over 10, and by at most 26. Converging and vibrating the structures again in a triple-zeta basis on every atom moved 21 smaller cases' barriers by 1.2 kJ/mol (1.4%) on average, and by at most 4. The forces leave out the grid's response. Adding it, on a finer grid, moved 34 structures' free energies by 0.3 kJ/mol on average (0.4% of a typical barrier), and by at most 3.", "separate_reactants": {"about": "The zero of every level is the cluster alone at 1 mol/L, and the etchant together with its waters at 1 mol/L, each in the continuum.", "cluster": {"centre": "Si2", "centre's_charge": 0.59, "centre's_neighbours": [{"atoms": "Si2–Si3", "group": "SiH₃, which leaves", "length_ang": 2.346, "bond_order": 0.97, "charge": 0.39}, {"atoms": "Si2–O1", "group": "OH", "length_ang": 1.681, "bond_order": 0.74, "charge": -0.9, "hydrogen_bonds_accepted": 0, "angle_from_the_leaving_atom": 105}, {"atoms": "Si2–Ge4", "group": "GeH₃", "length_ang": 2.4, "bond_order": 0.94, "charge": 0.19, "angle_from_the_leaving_atom": 110}, {"atoms": "Si2–Ge5", "group": "GeH₃", "length_ang": 2.4, "bond_order": 0.94, "charge": 0.19, "angle_from_the_leaving_atom": 110}], "highest_filled_eV": -9.068, "lowest_empty_eV": 0.81}, "etchant_with_its_waters": {"molecules": "OH⁻ + 3 H₂O", "highest_filled_eV": -9.85}}, "mechanism": "associative: the centre takes a new group, and the bond breaks afterwards", "lowest_path_found": [{"point": "the reactants' complex", "molecules": "Ge₂Si₂H₉O⁻ + 4 H₂O", "free_energy_at_25_C_kJ_per_mol": {"ωB97M-V": -14.8, "PBE0-D3(BJ)": -16.9, "r²SCAN-D4": -20.0, "LC-ωPBE-D3(BJ)": -10.9, "ωB97M-V in C-PCM": -16.8}, "energy_without_thermal_terms_by_ωB97M-V_kJ_per_mol": -82.5, "centre": "Si2", "centre's_charge": 0.65, "centre's_neighbours": [{"atoms": "Si2–Si5", "group": "SiH₃, which leaves", "length_ang": 2.357, "bond_order": 0.94, "charge": 0.33}, {"atoms": "Si2–O1", "group": "O", "length_ang": 1.621, "bond_order": 0.9, "charge": -1.01, "hydrogen_bonds_accepted": 3, "angle_from_the_leaving_atom": 113}, {"atoms": "Si2–Ge3", "group": "GeH₃", "length_ang": 2.407, "bond_order": 0.92, "charge": 0.15, "angle_from_the_leaving_atom": 107}, {"atoms": "Si2–Ge4", "group": "GeH₃", "length_ang": 2.409, "bond_order": 0.91, "charge": 0.15, "angle_from_the_leaving_atom": 107}]}, {"point": "saddle 1", "what": "Between the two ends of its descents, Si2–O6 forms.", "unstable_mode_per_cm": "50i", "that_mode_mostly_changes": ["Si2–O6"], "free_energy_at_25_C_kJ_per_mol": {"ωB97M-V": 41.7, "PBE0-D3(BJ)": 46.7, "r²SCAN-D4": 37.2, "LC-ωPBE-D3(BJ)": 51.4, "ωB97M-V in C-PCM": 30.7}, "energy_without_thermal_terms_by_ωB97M-V_kJ_per_mol": -33.6, "centre": "Si2", "centre's_charge": 0.67, "centre's_neighbours": [{"atoms": "Si2–Si5", "group": "SiH₃, which leaves", "length_ang": 2.343, "bond_order": 0.94, "charge": 0.36}, {"atoms": "Si2–O1", "group": "OH", "length_ang": 1.666, "bond_order": 0.76, "charge": -0.91, "hydrogen_bonds_accepted": 0, "angle_from_the_leaving_atom": 117}, {"atoms": "Si2–Ge3", "group": "GeH₃", "length_ang": 2.394, "bond_order": 0.93, "charge": 0.18, "angle_from_the_leaving_atom": 113}, {"atoms": "Si2–Ge4", "group": "GeH₃", "length_ang": 2.419, "bond_order": 0.9, "charge": 0.14, "angle_from_the_leaving_atom": 105}, {"atoms": "Si2–O6", "group": "OH", "length_ang": 2.622, "bond_order": 0.1, "charge": -0.91, "hydrogen_bonds_accepted": 2, "angle_from_the_leaving_atom": 74}]}, {"point": "intermediate 1", "what": "an adduct", "molecules": "Ge₂Si₂H₁₁O₂⁻ + 3 H₂O", "free_energy_at_25_C_kJ_per_mol": {"ωB97M-V": 2.7, "PBE0-D3(BJ)": 9.5, "r²SCAN-D4": 4.9, "LC-ωPBE-D3(BJ)": 18.4, "ωB97M-V in C-PCM": -7.5}, "energy_without_thermal_terms_by_ωB97M-V_kJ_per_mol": -70.7, "centre": "Si2", "centre's_charge": 0.89, "centre's_neighbours": [{"atoms": "Si2–Si5", "group": "SiH₃, which leaves", "length_ang": 2.348, "bond_order": 0.92, "charge": 0.29}, {"atoms": "Si2–O1", "group": "OH", "length_ang": 1.714, "bond_order": 0.65, "charge": -0.87, "hydrogen_bonds_accepted": 1, "angle_from_the_leaving_atom": 122}, {"atoms": "Si2–Ge3", "group": "GeH₃", "length_ang": 2.641, "bond_order": 0.63, "charge": -0.07, "angle_from_the_leaving_atom": 87}, {"atoms": "Si2–Ge4", "group": "GeH₃", "length_ang": 2.408, "bond_order": 0.9, "charge": 0.14, "angle_from_the_leaving_atom": 114}, {"atoms": "Si2–O6", "group": "OH", "length_ang": 1.791, "bond_order": 0.5, "charge": -0.91, "hydrogen_bonds_accepted": 1, "angle_from_the_leaving_atom": 99}]}, {"point": "saddle 2", "what": "Between the two ends of its descents, Si2–Si5 breaks.", "unstable_mode_per_cm": "92i", "that_mode_mostly_changes": ["Si2–Si5"], "free_energy_at_25_C_kJ_per_mol": {"ωB97M-V": 19.3, "PBE0-D3(BJ)": 28.3, "r²SCAN-D4": 27.0, "LC-ωPBE-D3(BJ)": 38.9, "ωB97M-V in C-PCM": 10.7}, "energy_without_thermal_terms_by_ωB97M-V_kJ_per_mol": -48.4, "centre": "Si2", "centre's_charge": 1.02, "centre's_neighbours": [{"atoms": "Si2–Si5", "group": "SiH₃, which leaves", "length_ang": 3.052, "bond_order": 0.34, "charge": -0.17}, {"atoms": "Si2–O1", "group": "OH", "length_ang": 1.709, "bond_order": 0.63, "charge": -0.91, "hydrogen_bonds_accepted": 1, "angle_from_the_leaving_atom": 178}, {"atoms": "Si2–Ge3", "group": "GeH₃", "length_ang": 2.389, "bond_order": 0.91, "charge": 0.14, "angle_from_the_leaving_atom": 79}, {"atoms": "Si2–Ge4", "group": "GeH₃", "length_ang": 2.385, "bond_order": 0.93, "charge": 0.17, "angle_from_the_leaving_atom": 79}, {"atoms": "Si2–O9", "group": "OH", "length_ang": 1.699, "bond_order": 0.68, "charge": -0.87, "hydrogen_bonds_accepted": 1, "angle_from_the_leaving_atom": 83}], "other_imaginary_modes_counted_as_real_per_cm": ["42i"]}, {"point": "intermediate 2", "what": "an intermediate with the bond broken and a new group on the centre", "molecules": "Ge₂SiH₈O₂ + SiH₃⁻ + 3 H₂O", "free_energy_at_25_C_kJ_per_mol": {"ωB97M-V": 2.8, "PBE0-D3(BJ)": 12.2, "r²SCAN-D4": 6.4, "LC-ωPBE-D3(BJ)": 25.8, "ωB97M-V in C-PCM": -9.1}, "energy_without_thermal_terms_by_ωB97M-V_kJ_per_mol": -65.2, "centre": "Si2", "centre's_charge": 1.12, "centre's_neighbours": [{"atoms": "Si2–Si5", "group": "SiH₃, which leaves", "length_ang": 4.078, "bond_order": 0, "charge": -0.25}, {"atoms": "Si2–O1", "group": "OH", "length_ang": 1.661, "bond_order": 0.76, "charge": -0.9, "hydrogen_bonds_accepted": 1, "angle_from_the_leaving_atom": 49}, {"atoms": "Si2–Ge3", "group": "GeH₃", "length_ang": 2.403, "bond_order": 0.9, "charge": 0.13, "angle_from_the_leaving_atom": 70}, {"atoms": "Si2–Ge4", "group": "GeH₃", "length_ang": 2.388, "bond_order": 0.94, "charge": 0.19, "angle_from_the_leaving_atom": 151}, {"atoms": "Si2–O9", "group": "OH", "length_ang": 1.654, "bond_order": 0.77, "charge": -0.93, "hydrogen_bonds_accepted": 0, "angle_from_the_leaving_atom": 99}]}, {"point": "saddle 3", "what": "Between the two ends of its descents, H26 moves from O9 to Si5.", "unstable_mode_per_cm": "1030i", "that_mode_mostly_changes": ["O9–H26", "Si5–H26"], "free_energy_at_25_C_kJ_per_mol": {"ωB97M-V": 4.8, "PBE0-D3(BJ)": 9.9, "r²SCAN-D4": -2.0, "LC-ωPBE-D3(BJ)": 23.7, "ωB97M-V in C-PCM": -6.7}, "energy_without_thermal_terms_by_ωB97M-V_kJ_per_mol": -52.3, "centre": "Si2", "centre's_charge": 1.14, "centre's_neighbours": [{"atoms": "Si2–Si5", "group": "SiH₃, which leaves", "length_ang": 3.987, "bond_order": 0, "charge": -0.05}, {"atoms": "Si2–O1", "group": "OH", "length_ang": 1.662, "bond_order": 0.75, "charge": -0.94, "hydrogen_bonds_accepted": 0, "angle_from_the_leaving_atom": 101}, {"atoms": "Si2–Ge3", "group": "GeH₃", "length_ang": 2.391, "bond_order": 0.93, "charge": 0.17, "angle_from_the_leaving_atom": 150}, {"atoms": "Si2–Ge4", "group": "GeH₃", "length_ang": 2.408, "bond_order": 0.89, "charge": 0.11, "angle_from_the_leaving_atom": 72}, {"atoms": "Si2–O9", "group": "OH", "length_ang": 1.636, "bond_order": 0.83, "charge": -0.96, "hydrogen_bonds_accepted": 1, "angle_from_the_leaving_atom": 46}], "other_changing_bonds": [{"atoms": "Si5–H26", "length_ang": 1.882, "bond_order": 0.49}, {"atoms": "O9–H26", "length_ang": 1.198, "bond_order": 0.43}]}, {"point": "the products' complex", "molecules": "Ge₂SiH₇O₂⁻ + SiH₄ + 3 H₂O", "free_energy_at_25_C_kJ_per_mol": {"ωB97M-V": -100.5, "PBE0-D3(BJ)": -76.7, "r²SCAN-D4": -94.8, "LC-ωPBE-D3(BJ)": -82.5, "ωB97M-V in C-PCM": -106.2}, "energy_without_thermal_terms_by_ωB97M-V_kJ_per_mol": -159.7, "centre": "Si2", "centre's_charge": 1.16, "centre's_neighbours": [{"atoms": "Si2–Si5", "group": "SiH₄, which leaves", "length_ang": 4.17, "bond_order": 0, "charge": 0.57}, {"atoms": "Si2–O1", "group": "OH", "length_ang": 1.671, "bond_order": 0.72, "charge": -0.93, "hydrogen_bonds_accepted": 0}, {"atoms": "Si2–Ge3", "group": "GeH₃", "length_ang": 2.405, "bond_order": 0.89, "charge": 0.12}, {"atoms": "Si2–Ge4", "group": "GeH₃", "length_ang": 2.412, "bond_order": 0.86, "charge": 0.1}, {"atoms": "Si2–O6", "group": "O", "length_ang": 1.6, "bond_order": 0.96, "charge": -1.07, "hydrogen_bonds_accepted": 2}], "imaginary_modes_counted_as_real_per_cm": ["45i"]}], "barrier": {"at_25_C_kJ_per_mol": {"ωB97M-V": 56.4, "PBE0-D3(BJ)": 63.6, "r²SCAN-D4": 57.2, "LC-ωPBE-D3(BJ)": 62.3, "ωB97M-V in C-PCM": 47.5}, "range_over_the_methods_kJ_per_mol": 16.1, "that_range_as_percent_of_ωB97M-V's_barrier": 29, "by_ωB97M-V_it_runs": "from the reactants' complex to saddle 1", "its_parts_by_ωB97M-V_kJ_per_mol": {"energy_in_a_vacuum": 20.3, "the_continuum": 28.6, "zero_point_energy": -1.4, "thermal_enthalpy": -5.7, "minus_T_times_entropy": 14.6}, "the_same_rise_by_the_structures'_B3LYP-D4_kJ_per_mol": 68.6}, "rates": [{"celsius": 25, "barrier_by_ωB97M-V_kJ_per_mol": 56.4, "log10_of_the_rate_per_second_with_1_mol_per_L_of_etchant": {"ωB97M-V": 2.9, "PBE0-D3(BJ)": 1.7, "r²SCAN-D4": 2.8, "LC-ωPBE-D3(BJ)": 1.9, "ωB97M-V in C-PCM": 4.5}, "log10_of_the_dilute_rate_constant_from_the_separate_reactants_by_ωB97M-V_L_per_mol_s": 5.5}, {"celsius": 80, "barrier_by_ωB97M-V_kJ_per_mol": 58.4, "log10_of_the_rate_per_second_with_1_mol_per_L_of_etchant": {"ωB97M-V": 4.2, "PBE0-D3(BJ)": 3.2, "r²SCAN-D4": 4.1, "LC-ωPBE-D3(BJ)": 3.4, "ωB97M-V in C-PCM": 5.6}}], "net_reaction": {"about": "That bond's reaction with the neutral reagent, between separate molecules in the continuum with no explicit water, each at 1 mol/L but for water, which is pure. Against eight measured equilibria, ωB97M-V's net reactions are 28 kJ/mol (109%) too favourable for the four in which HF replaces a borate's OH, and 6 (47%) off on average for the rest.", "smiles": "O + O[Si]([SiH3])([GeH3])[GeH3] >> O[Si](O)([GeH3])[GeH3] + [SiH4]", "free_energy_at_25_C_kJ_per_mol": {"ωB97M-V": -102.3, "PBE0-D3(BJ)": -79.2, "r²SCAN-D4": -93.8, "LC-ωPBE-D3(BJ)": -87.5, "CCSD(T)": -95.0, "ωB97M-V in C-PCM": -106.6}, "energy_without_thermal_terms_by_ωB97M-V_kJ_per_mol": -85.3}, "starts_in_the_search": 9365, "series": ["Si(OH)–SiH₃, with SiH₃ or GeH₃ on the centre, in which what changes is the number of GeH₃ groups on the centre", "Si(GeH₃)₂(OH)–SiH₃ with each etchant"], "structures_ang": {"the separate cluster": ["O -1.210 1.393 1.135", "Si -0.273 0.333 0.229", "Si 0.037 1.386 -1.844", "Ge -1.386 -1.772 -0.071", "Ge 1.848 -0.059 1.283", "H -1.451 1.127 2.036", "H 0.862 0.504 -2.712", "H 0.740 2.688 -1.684", "H -1.265 1.635 -2.519", "H -1.662 -2.449 1.289", "H -2.736 -1.600 -0.801", "H -0.504 -2.723 -0.908", "H 2.630 1.258 1.482", "H 1.662 -0.716 2.669", "H 2.707 -1.005 0.417"], "the reactants' complex": ["O 0.438 0.587 0.564", "Si 0.378 -0.341 -0.763", "Ge 1.291 -2.534 -0.368", "Ge -1.889 -0.698 -1.494", "Si 1.552 0.585 -2.586", "O -2.415 0.206 2.994", "O 2.264 2.502 0.680", "O 0.246 -0.709 2.864", "O -1.699 2.088 1.026", "H 0.356 -0.229 1.987", "H 0.572 -3.246 0.806", "H 1.157 -3.456 -1.604", "H 2.796 -2.491 -0.002", "H -1.967 -1.549 -2.785", "H -2.731 -1.431 -0.422", "H -2.621 0.636 -1.791", "H 1.071 1.960 -2.906", "H 3.017 0.678 -2.327", "H 1.367 -0.250 -3.806", "H -2.239 2.043 0.222", "H 1.844 3.272 0.271", "H 1.570 1.781 0.634", "H -2.294 0.905 2.312", "H 0.339 -1.648 2.643", "H -0.880 1.546 0.815", "H -1.524 -0.209 3.036"], "saddle 1": ["O 1.375 0.674 0.602", "Si 0.030 1.194 -0.233", "Ge -0.113 0.558 -2.536", "Ge 0.542 3.557 -0.325", "Si -2.022 1.061 0.890", "O -0.550 -1.359 -0.086", "O -0.504 -2.280 2.302", "O 2.142 -1.849 1.558", "O 1.396 -2.795 -0.943", "H 1.490 -0.270 0.862", "H 1.052 -0.378 -2.930", "H -1.432 -0.176 -2.871", "H -0.037 1.780 -3.491", "H -0.564 4.345 -1.076", "H 1.867 3.885 -1.065", "H 0.664 4.232 1.069", "H -3.049 0.302 0.127", "H -1.856 0.422 2.224", "H -2.603 2.416 1.142", "H -1.378 -1.503 -0.563", "H -0.610 -1.896 1.351", "H -0.859 -1.600 2.893", "H 1.287 -2.052 2.003", "H 2.048 -2.298 0.685", "H 1.115 -3.721 -0.924", "H 0.567 -2.250 -0.665"], "intermediate 1": ["O 0.459 -1.215 0.807", "Si -0.792 -0.103 0.440", "Ge -1.256 -1.775 -1.551", "Ge -3.071 -0.444 1.139", "Si -0.520 1.556 -1.199", "O -0.304 0.851 1.876", "O 3.468 1.117 -0.532", "O 2.465 -1.469 -1.045", "O 2.185 1.888 1.828", "H 0.930 -0.987 1.625", "H -2.500 -1.547 -2.487", "H -1.482 -3.270 -1.115", "H -0.114 -1.955 -2.621", "H -3.294 -1.891 1.653", "H -3.568 0.488 2.281", "H -4.063 -0.259 -0.037", "H -0.272 2.948 -0.711", "H 0.604 1.233 -2.124", "H -1.754 1.608 -2.037", "H -0.907 1.583 2.073", "H 3.128 0.222 -0.752", "H 3.004 1.364 0.300", "H 1.727 -1.433 -0.389", "H 2.013 -1.548 -1.899", "H 1.268 1.504 1.876", "H 2.646 1.531 2.601"], "saddle 2": ["O -0.765 -1.522 0.246", "Si -0.304 0.121 0.334", "Ge 0.738 0.495 -1.783", "Ge -2.451 1.086 0.719", "Si 0.446 3.069 0.575", "O 1.301 -3.236 -0.407", "O -2.902 -2.057 -1.394", "O 2.989 -1.556 0.953", "O 0.766 -0.045 1.643", "H -0.056 -2.175 0.024", "H 2.256 0.757 -1.629", "H 0.606 -0.697 -2.778", "H 0.144 1.731 -2.500", "H -2.495 1.902 2.033", "H -3.608 0.049 0.808", "H -2.816 2.055 -0.428", "H 0.496 3.771 1.926", "H 1.760 3.580 0.005", "H -0.500 4.016 -0.142", "H 1.261 -4.087 0.055", "H -3.601 -1.490 -1.034", "H 2.249 -0.977 1.253", "H 3.498 -1.006 0.337", "H 2.004 -2.721 0.061", "H -2.127 -1.878 -0.807", "H 1.109 0.816 1.930"], "intermediate 2": ["O 0.867 0.521 -0.803", "Si -0.632 1.205 -0.591", "Ge -0.618 2.549 1.401", "Ge -1.126 2.475 -2.551", "Si 2.027 -0.333 2.092", "O 0.917 -1.834 -2.213", "O -1.285 -1.828 1.373", "O 0.009 -3.563 -0.298", "O -1.810 0.049 -0.474", "H 1.337 0.256 0.080", "H -1.829 3.514 1.406", "H -0.716 1.699 2.688", "H 0.654 3.420 1.508", "H -2.542 3.087 -2.480", "H -0.123 3.638 -2.713", "H -1.051 1.605 -3.825", "H 2.464 0.662 3.160", "H 0.915 -0.995 2.913", "H 3.094 -1.392 2.349", "H 1.830 -2.003 -2.492", "H -0.571 -1.472 1.933", "H -0.832 -2.498 0.800", "H 0.346 -2.979 -1.025", "H -0.596 -4.183 -0.732", "H -1.678 -0.638 0.238", "H 0.947 -0.963 -1.745"], "saddle 3": ["O 0.320 0.042 -1.839", "Si 0.251 -1.198 -0.735", "Ge -0.565 -3.088 -1.952", "Ge 2.476 -1.602 0.094", "Si 0.658 0.788 2.698", "O -1.741 3.100 -0.076", "O -2.926 0.647 0.087", "O 0.837 2.428 -0.669", "O -0.748 -0.868 0.518", "H -3.324 0.366 -0.750", "H -2.002 -2.855 -2.476", "H 0.320 -3.424 -3.175", "H -0.603 -4.348 -1.058", "H 2.499 -2.600 1.276", "H 3.179 -0.312 0.582", "H 3.383 -2.202 -1.009", "H 1.528 1.881 2.099", "H -0.136 1.604 3.698", "H 1.667 0.128 3.613", "H -2.170 3.608 -0.780", "H -2.218 2.230 -0.054", "H -2.144 0.042 0.217", "H 0.552 0.933 -1.459", "H 1.229 2.231 0.199", "H -0.087 2.720 -0.457", "H -0.236 -0.250 1.408"], "the products' complex": ["O 0.646 -0.821 1.021", "Si 0.999 0.300 -0.165", "Ge 2.232 -0.976 -1.788", "Ge 2.447 1.940 0.852", "Si -2.149 -2.431 -0.031", "O -0.278 1.022 -0.803", "O -2.008 1.930 0.928", "O -1.066 0.274 2.874", "O -1.289 0.024 -3.031", "H 0.060 -0.491 1.748", "H 2.816 -0.076 -2.905", "H 1.358 -2.038 -2.502", "H 3.435 -1.737 -1.176", "H 3.722 1.337 1.497", "H 1.727 2.719 1.985", "H 2.947 3.015 -0.147", "H -2.553 -1.029 0.214", "H -3.338 -3.199 -0.487", "H -1.108 -2.498 -1.081", "H -1.647 -3.042 1.223", "H -1.810 2.867 1.072", "H -1.342 1.620 0.228", "H -0.581 0.796 3.531", "H -1.454 0.942 2.250", "H -0.862 -0.839 -3.133", "H -0.906 0.389 -2.175"]}, "run_times": ["search by a learned potential (OrbMol-v2) plus a model of solvation (26 atoms): 704 s on 32 vCPUs (AMD EPYC).", "convergence of saddles, with the descents to their ends, by B3LYP-D4 in C-PCM water, in PySCF, 4 runs (26 atoms): 793 to 1,218 s each on 8 vCPUs (AMD EPYC, Intel Xeon).", "relaxation of the lowest candidates by B3LYP-D4 in C-PCM water, in PySCF, 5 runs (15 to 26 atoms): 229 to 574 s each on 8 vCPUs (AMD EPYC).", "vibrations by B3LYP-D4 in C-PCM water, in PySCF, 9 runs (13 to 26 atoms): 135 to 1,209 s each on 16 vCPUs (AMD EPYC, Intel Xeon).", "def2-TZVPD single points in PySCF, in four functionals in SMD water, and in ωB97M-V also in C-PCM and a vacuum, 14 runs (3 to 26 atoms): 18 to 1,636 s each on 4 vCPUs (AMD EPYC, Intel Xeon).", "search by a learned potential (OrbMol-v2) plus a model of solvation, 3 runs (11 to 15 atoms): 92 to 298 s each on 16 vCPUs (AMD EPYC, Intel Xeon).", "relaxation of the lowest candidates by B3LYP-D4 in C-PCM water, in PySCF, 4 runs (3 to 13 atoms): 15 to 197 s each on 4 vCPUs (AMD EPYC).", "vibrations by B3LYP-D4 in C-PCM water, in PySCF, 3 runs (3 to 11 atoms): 7 to 101 s each on 4 vCPUs (AMD EPYC).", "search by a learned potential (OrbMol-v2) plus a model of solvation, 2 runs (3 to 5 atoms): 10 to 16 s each on 4 vCPUs (AMD EPYC)."]}